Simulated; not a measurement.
{"formula": "Ca2Mg5Ag5", "space_group": "Pmmm", "property": "plasma frequency and Fermi velocity", "method": {"name": "r²SCAN", "program": "The DFT code and BoltzTraP2 26.3.1", "known_error": "In our tests on 28 metals, its plasma frequencies missed the measured ones by 13% in the median and were mostly too high, most of all in the magnets Fe and FeSn, at 1.7 and 2.6 times the measured."}, "notes": ["BoltzTraP2 interpolated the bands from 2338 irreducible k-points. The sums over the Fermi surface are at 300 K, without spin–orbit coupling. The plasma frequency is Drude's, unscreened. All electrons are taken to have one mean free path λ, which isn't calculated. Correlations that make electrons heavier are left out."], "values": {"plasma_frequency_eV": 5.83, "rms_fermi_velocity_1e5_m_per_s": 7.79, "resistivity_times_mean_free_path_1e-16_ohm_m2": 12.3, "lowest_plasma_frequency_eV": 5.09, "highest_plasma_frequency_eV": 6.96, "resistivity_times_mean_free_path_along_best_axis_1e-16_ohm_m2": 9.13, "resistivity_times_mean_free_path_along_worst_axis_1e-16_ohm_m2": 15.1}, "structure": {"cell": {"a": 4.578, "b": 5.903, "c": 9.895}, "sites": [["Ca", "1a", 0, 0, 0], ["Ca", "1g", 0, 0.5, 0.5], ["Mg", "1d", 0.5, 0, 0.5], ["Mg", "4v", 0.5, 0.2505, 0.2395], ["Ag", "1f", 0.5, 0.5, 0], ["Ag", "2q", 0, 0, 0.3312], ["Ag", "2r", 0, 0.5, 0.1678]], "relaxed_in": "r²SCAN", "starting_structure": "a calculated one from the Alexandria database"}, "ground_state": {"method": "r²SCAN", "program": "dft", "energy_above_hull_meV_per_atom": 46, "magnetic_order": "none"}, "notes_on_the_results": {"notes": ["The plasma frequency is 6.96 eV along a, 5.25 along c and 5.09 along b, with a root mean square of 5.83. On their own k-mesh, these sums have 0.48 states per eV and atom at the Fermi level.", "The resistivity times λ is 9.13 × 10⁻¹⁶ Ω m² along a, 14.9 along c and 15.1 along b, with a harmonic mean of 12.3."]}, "run_times": {"this_property": ["r²SCAN single point with band energies, 11 runs (12 atoms, 180 k-points): from 11 s (bands at 60 k-points) to 33 s (bands at 935 k-points) on 16 vCPUs (AMD EPYC), summing to 4.0 min.", "BoltzTraP2, band interpolation and Boltzmann transport, 5 runs (12 atoms): from 7 s (7 bands, 60 irreducible k-points) to 33 s (8 bands, 2,338 irreducible k-points) on 4 vCPUs (AMD EPYC), summing to 74 s.", "Together these used 69 vCPU-minutes."]}}